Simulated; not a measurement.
{"series": "A molecule breaks one of its bonds on a bare surface (the etchant: HCl)", "what_changes": "the surface and its site", "about": "These values are gathered from the members' own records, and the series may have further members that aren't given here. A pair of members is compared in the methods that have both. The methods disagree on it if two put it in opposite orders, each by more than any stated margin, and it's otherwise too close to tell if one is within that margin. Signs are counted likewise. A percentage is null where the mean size is within the margin. Agreement between methods doesn't show that they're right.", "quantities": [{"quantity": "the barrier from the lowest earlier minimum on the surface to the saddle, in eV", "methods_and_checks": [{"for": ["bare Ag(111)", "bare Al(111)", "bare Au(111)", "bare C54-TiSi₂(001)", "bare CoSi₂(111), ending in a Si–Co–Si trilayer", "bare Cu(100)", "bare Cu(110)", "bare Cu(111)", "bare Ir(111)", "bare Mo(110)", "bare Nb(110)", "bare NiAl(110)", "bare NiSi(010), in the setting Pnma, whose b is the shortest axis", "bare Pt(111)", "bare Re(0001)", "bare Rh(111)", "bare Ru(0001)", "bare Ru(10-10)", "bare RuAl(110)", "bare Ta(110)", "bare TaC(100)", "bare TiC(100)", "bare TiN(111), ending in Ti", "bare W(110)", "bare WC(0001), ending in W", "bare θ-TaN(0001), ending in Ta"], "about": "Plane-wave PAW DFT on slabs in the DFT code, with no zero-point terms. A learned potential proposed the structures, r²SCAN+rVV10 converged them, and any other method is a single point on those. This sort of step hasn't been checked against measurements. Where 17 saddles from the same search were set against experiments, mostly for small molecules on silicon and metals, r²SCAN+rVV10's energy from the gas was off by 0.38 eV on average (70% of their mean size), and too low in 16. In a related check of 14 measured bonds of H, O, Cl and I atoms to metals, r²SCAN+rVV10 overbound by a mean 12% (28% in the four with a halogen), where RPBE erred by 5%. RPBE has no dispersion term, so can put a state that dispersion binds, as it does a large adsorbed molecule, far too high. The methods' agreement is therefore also counted without it."}, {"for": ["bare Co(0001)", "bare Ni(100)", "bare Ni(111)", "bare Pd(111)", "bare Ti(0001)"], "about": "Plane-wave PAW DFT on slabs in the DFT code, with no zero-point terms. A learned potential proposed the structures, r²SCAN+rVV10 converged them, and any other method is a single point on those. This sort of step hasn't been checked against measurements. Where 17 saddles from the same search were set against experiments, mostly for small molecules on silicon and metals, r²SCAN+rVV10's energy from the gas was off by 0.38 eV on average (70% of their mean size), and too low in 16. In a related check of 14 measured bonds of H, O, Cl and I atoms to metals, r²SCAN+rVV10 overbound by a mean 12% (28% in the four with a halogen), where RPBE erred by 5%. The methods' agreement is therefore also counted without them."}], "members": [{"member": "bare Ag(111)", "r²SCAN+rVV10": 0.43, "rev-vdW-DF2": 0.51, "RPBE": 0.75}, {"member": "bare Al(111)", "r²SCAN+rVV10": 0.24, "rev-vdW-DF2": 0.21, "RPBE": 0.38}, {"member": "bare Au(111)", "note": "Its own record lists a doubt.", "r²SCAN+rVV10": 0.56, "rev-vdW-DF2": 0.61, "RPBE": 0.87}, {"member": "bare C54-TiSi₂(001)", "note": "Its own record lists a doubt.", "r²SCAN+rVV10": 0.01, "rev-vdW-DF2": 0.01, "RPBE": 0.01}, {"member": "bare Co(0001)", "note": "A path with no barrier was found."}, {"member": "bare CoSi₂(111), ending in a Si–Co–Si trilayer", "r²SCAN+rVV10": 0.19, "rev-vdW-DF2": 0.25, "RPBE": 0.44}, {"member": "bare Cu(100)", "note": "Its own record lists a doubt.", "r²SCAN+rVV10": 0.04, "rev-vdW-DF2": 0.09, "RPBE": 0.2}, {"member": "bare Cu(110)", "note": "A path with no barrier was found."}, {"member": "bare Cu(111)", "r²SCAN+rVV10": 0.14, "rev-vdW-DF2": 0.23, "RPBE": 0.41}, {"member": "bare Ir(111)", "r²SCAN+rVV10": 0.04, "rev-vdW-DF2": 0.03, "RPBE": 0.07}, {"member": "bare Mo(110)", "note": "A path with no barrier was found."}, {"member": "bare Nb(110)", "note": "A path with no barrier was found."}, {"member": "bare Ni(100)", "note": "A path with no barrier was found."}, {"member": "bare Ni(111)", "note": "A path with no barrier was found."}, {"member": "bare NiAl(110)", "r²SCAN+rVV10": 0.14, "rev-vdW-DF2": 0.13, "RPBE": 0.29}, {"member": "bare NiSi(010), in the setting Pnma, whose b is the shortest axis", "note": "Its own record lists a doubt. Its path leads to Cl (on 2 Ni) + H (on 1 Si), in a form 0.71 eV above the lowest product found in r²SCAN+rVV10. The barrier to that one wasn't calculated.", "r²SCAN+rVV10": 0.0, "rev-vdW-DF2": 0.0, "RPBE": 0.01}, {"member": "bare Pd(111)", "note": "A path with no barrier was found."}, {"member": "bare Pt(111)", "note": "A path with no barrier was found."}, {"member": "bare Re(0001)", "note": "Its own record lists a doubt. Its saddle is very loose, or another motion's.", "r²SCAN+rVV10": 0.01, "rev-vdW-DF2": 0.01, "RPBE": 0.0}, {"member": "bare Rh(111)", "note": "A path with no barrier was found."}, {"member": "bare Ru(0001)", "note": "A path with no barrier was found."}, {"member": "bare Ru(10-10)", "note": "A path with no barrier was found."}, {"member": "bare RuAl(110)", "note": "A path with no barrier was found."}, {"member": "bare Ta(110)", "note": "A path with no barrier was found."}, {"member": "bare TaC(100)", "note": "A path with no barrier was found."}, {"member": "bare Ti(0001)", "note": "A path with no barrier was found."}, {"member": "bare TiC(100)", "note": "A path with no barrier was found."}, {"member": "bare TiN(111), ending in Ti", "note": "A path with no barrier was found."}, {"member": "bare W(110)", "note": "A path with no barrier was found."}, {"member": "bare WC(0001), ending in W", "note": "A path with no barrier was found."}, {"member": "bare θ-TaN(0001), ending in Ta", "note": "A path with no barrier was found."}], "agreement": {"margin": 0.03, "all methods but RPBE": {"on_each_member's_sign": {"agree": 7, "disagree": 0, "too_close_to_tell": 4}, "on_each_pair's_order": {"agree": 42, "disagree": 1, "too_close_to_tell": 12}}, "all methods": {"on_each_member's_sign": {"agree": 7, "disagree": 0, "too_close_to_tell": 4}, "on_each_pair's_order": {"agree": 42, "disagree": 1, "too_close_to_tell": 12}}, "rev-vdW-DF2 against r²SCAN+rVV10": {"on_each_member's_sign": {"agree": 7, "disagree": 0, "too_close_to_tell": 4}, "on_each_pair's_order": {"agree": 42, "disagree": 1, "too_close_to_tell": 12}, "mean_difference": 0.0255, "mean_absolute_difference_as_percent_of_the_mean_size": 21.1, "mean_absolute_difference_in_changes_between_members_as_percent_of_their_mean_size": 23.7}, "RPBE against r²SCAN+rVV10": {"on_each_member's_sign": {"agree": 8, "disagree": 0, "too_close_to_tell": 3}, "on_each_pair's_order": {"agree": 43, "disagree": 1, "too_close_to_tell": 11}, "mean_difference": 0.148, "mean_absolute_difference_as_percent_of_the_mean_size": 91.7, "mean_absolute_difference_in_changes_between_members_as_percent_of_their_mean_size": 74.1}}}, {"quantity": "the largest rise on the whole way from the reactants to the products, any desorption included, in eV", "methods_and_checks": [{"for": ["bare Ag(111)", "bare Al(111)", "bare Au(111)", "bare C54-TiSi₂(001)", "bare CoSi₂(111), ending in a Si–Co–Si trilayer", "bare Cu(100)", "bare Cu(110)", "bare Cu(111)", "bare Ir(111)", "bare Mo(110)", "bare Nb(110)", "bare NiAl(110)", "bare NiSi(010), in the setting Pnma, whose b is the shortest axis", "bare Pt(111)", "bare Re(0001)", "bare Rh(111)", "bare Ru(0001)", "bare Ru(10-10)", "bare RuAl(110)", "bare Ta(110)", "bare TaC(100)", "bare TiC(100)", "bare TiN(111), ending in Ti", "bare W(110)", "bare WC(0001), ending in W", "bare θ-TaN(0001), ending in Ta"], "about": "Plane-wave PAW DFT on slabs in the DFT code, with no zero-point terms. A learned potential proposed the structures, r²SCAN+rVV10 converged them, and any other method is a single point on those. This sort of step hasn't been checked against measurements. Where 17 saddles from the same search were set against experiments, mostly for small molecules on silicon and metals, r²SCAN+rVV10's energy from the gas was off by 0.38 eV on average (70% of their mean size), and too low in 16. In a related check of 14 measured bonds of H, O, Cl and I atoms to metals, r²SCAN+rVV10 overbound by a mean 12% (28% in the four with a halogen), where RPBE erred by 5%. RPBE has no dispersion term, so can put a state that dispersion binds, as it does a large adsorbed molecule, far too high. The methods' agreement is therefore also counted without it."}, {"for": ["bare Co(0001)", "bare Ni(100)", "bare Ni(111)", "bare Pd(111)", "bare Ti(0001)"], "about": "Plane-wave PAW DFT on slabs in the DFT code, with no zero-point terms. A learned potential proposed the structures, r²SCAN+rVV10 converged them, and any other method is a single point on those. This sort of step hasn't been checked against measurements. Where 17 saddles from the same search were set against experiments, mostly for small molecules on silicon and metals, r²SCAN+rVV10's energy from the gas was off by 0.38 eV on average (70% of their mean size), and too low in 16. In a related check of 14 measured bonds of H, O, Cl and I atoms to metals, r²SCAN+rVV10 overbound by a mean 12% (28% in the four with a halogen), where RPBE erred by 5%. The methods' agreement is therefore also counted without them."}], "members": [{"member": "bare Ag(111)", "r²SCAN+rVV10": 0.43, "rev-vdW-DF2": 0.51, "RPBE": 0.84}, {"member": "bare Al(111)", "r²SCAN+rVV10": 0.24, "rev-vdW-DF2": 0.21, "RPBE": 0.38}, {"member": "bare Au(111)", "note": "Its own record lists a doubt.", "r²SCAN+rVV10": 0.56, "rev-vdW-DF2": 0.61, "RPBE": 0.99}, {"member": "bare C54-TiSi₂(001)", "note": "Its own record lists a doubt.", "r²SCAN+rVV10": 0.01, "rev-vdW-DF2": 0.01, "RPBE": 0.01}, {"member": "bare Co(0001)", "note": "A path with no barrier was found. The rise from the adsorbed complex is unknown."}, {"member": "bare CoSi₂(111), ending in a Si–Co–Si trilayer", "r²SCAN+rVV10": 0.19, "rev-vdW-DF2": 0.25, "RPBE": 0.44}, {"member": "bare Cu(100)", "note": "Its own record lists a doubt.", "r²SCAN+rVV10": 0.04, "rev-vdW-DF2": 0.09, "RPBE": 0.36}, {"member": "bare Cu(110)", "note": "No saddle was found.", "r²SCAN+rVV10": 0.0}, {"member": "bare Cu(111)", "r²SCAN+rVV10": 0.14, "rev-vdW-DF2": 0.23, "RPBE": 0.53}, {"member": "bare Ir(111)", "r²SCAN+rVV10": 0.04, "rev-vdW-DF2": 0.03, "RPBE": 0.34}, {"member": "bare Mo(110)", "note": "No saddle was found.", "r²SCAN+rVV10": 0.0}, {"member": "bare Nb(110)", "note": "No saddle was found.", "r²SCAN+rVV10": 0.0}, {"member": "bare Ni(100)", "note": "No saddle was found.", "r²SCAN+rVV10": 0.0}, {"member": "bare Ni(111)", "note": "No saddle was found.", "r²SCAN+rVV10": 0.0}, {"member": "bare NiAl(110)", "r²SCAN+rVV10": 0.14, "rev-vdW-DF2": 0.13, "RPBE": 0.29}, {"member": "bare NiSi(010), in the setting Pnma, whose b is the shortest axis", "note": "Its own record lists a doubt. Its path leads to Cl (on 2 Ni) + H (on 1 Si), in a form 0.71 eV above the lowest product found in r²SCAN+rVV10. The barrier to that one wasn't calculated.", "r²SCAN+rVV10": 0.0, "rev-vdW-DF2": 0.0, "RPBE": 0.1}, {"member": "bare Pd(111)", "note": "No saddle was found. Its own record lists a doubt.", "r²SCAN+rVV10": 0.0}, {"member": "bare Pt(111)", "note": "No saddle was found. Its own record lists a doubt.", "r²SCAN+rVV10": 0.0}, {"member": "bare Re(0001)", "note": "Its own record lists a doubt. Its saddle is very loose, or another motion's.", "r²SCAN+rVV10": 0.01, "rev-vdW-DF2": 0.01, "RPBE": 0.14}, {"member": "bare Rh(111)", "note": "No saddle was found. Its own record lists a doubt.", "r²SCAN+rVV10": 0.0}, {"member": "bare Ru(0001)", "note": "No saddle was found.", "r²SCAN+rVV10": 0.0}, {"member": "bare Ru(10-10)", "note": "No saddle was found. Its own record lists a doubt.", "r²SCAN+rVV10": 0.0}, {"member": "bare RuAl(110)", "note": "A path with no barrier was found. The rise from the adsorbed complex is unknown."}, {"member": "bare Ta(110)", "note": "No saddle was found.", "r²SCAN+rVV10": 0.0}, {"member": "bare TaC(100)", "note": "No saddle was found. Its own record lists a doubt.", "r²SCAN+rVV10": 0.0}, {"member": "bare Ti(0001)", "note": "No saddle was found. Its own record lists a doubt.", "r²SCAN+rVV10": 0.0}, {"member": "bare TiC(100)", "note": "No saddle was found.", "r²SCAN+rVV10": 0.0}, {"member": "bare TiN(111), ending in Ti", "note": "No saddle was found. Its own record lists a doubt.", "r²SCAN+rVV10": 0.0}, {"member": "bare W(110)", "note": "No saddle was found.", "r²SCAN+rVV10": 0.0}, {"member": "bare WC(0001), ending in W", "note": "No saddle was found.", "r²SCAN+rVV10": 0.0}, {"member": "bare θ-TaN(0001), ending in Ta", "note": "No saddle was found. Its own record lists a doubt.", "r²SCAN+rVV10": 0.0}], "agreement": {"margin": 0.03, "all methods but RPBE": {"on_each_member's_sign": {"agree": 7, "disagree": 0, "too_close_to_tell": 4}, "on_each_pair's_order": {"agree": 42, "disagree": 1, "too_close_to_tell": 12}}, "all methods": {"on_each_member's_sign": {"agree": 7, "disagree": 0, "too_close_to_tell": 4}, "on_each_pair's_order": {"agree": 39, "disagree": 5, "too_close_to_tell": 11}}, "rev-vdW-DF2 against r²SCAN+rVV10": {"on_each_member's_sign": {"agree": 7, "disagree": 0, "too_close_to_tell": 4}, "on_each_pair's_order": {"agree": 42, "disagree": 1, "too_close_to_tell": 12}, "mean_difference": 0.0255, "mean_absolute_difference_as_percent_of_the_mean_size": 21.1, "mean_absolute_difference_in_changes_between_members_as_percent_of_their_mean_size": 23.7}, "RPBE against r²SCAN+rVV10": {"on_each_member's_sign": {"agree": 8, "disagree": 0, "too_close_to_tell": 3}, "on_each_pair's_order": {"agree": 40, "disagree": 5, "too_close_to_tell": 10}, "mean_difference": 0.238, "mean_absolute_difference_as_percent_of_the_mean_size": 145.6, "mean_absolute_difference_in_changes_between_members_as_percent_of_their_mean_size": 84.0}}}, {"quantity": "the saddle's energy from the gas, in eV", "methods_and_checks": [{"for": ["bare Ag(111)", "bare Al(111)", "bare Au(111)", "bare C54-TiSi₂(001)", "bare CoSi₂(111), ending in a Si–Co–Si trilayer", "bare Cu(100)", "bare Cu(110)", "bare Cu(111)", "bare Ir(111)", "bare Mo(110)", "bare Nb(110)", "bare NiAl(110)", "bare NiSi(010), in the setting Pnma, whose b is the shortest axis", "bare Pt(111)", "bare Re(0001)", "bare Rh(111)", "bare Ru(0001)", "bare Ru(10-10)", "bare RuAl(110)", "bare Ta(110)", "bare TaC(100)", "bare TiC(100)", "bare TiN(111), ending in Ti", "bare W(110)", "bare WC(0001), ending in W", "bare θ-TaN(0001), ending in Ta"], "about": "Plane-wave PAW DFT on slabs in the DFT code, with no zero-point terms. A learned potential proposed the structures, r²SCAN+rVV10 converged them, and any other method is a single point on those. This sort of step hasn't been checked against measurements. Where 17 saddles from the same search were set against experiments, mostly for small molecules on silicon and metals, r²SCAN+rVV10's energy from the gas was off by 0.38 eV on average (70% of their mean size), and too low in 16. In a related check of 14 measured bonds of H, O, Cl and I atoms to metals, r²SCAN+rVV10 overbound by a mean 12% (28% in the four with a halogen), where RPBE erred by 5%. RPBE has no dispersion term, so can put a state that dispersion binds, as it does a large adsorbed molecule, far too high. The methods' agreement is therefore also counted without it."}, {"for": ["bare Co(0001)", "bare Ni(100)", "bare Ni(111)", "bare Pd(111)", "bare Ti(0001)"], "about": "Plane-wave PAW DFT on slabs in the DFT code, with no zero-point terms. A learned potential proposed the structures, r²SCAN+rVV10 converged them, and any other method is a single point on those. This sort of step hasn't been checked against measurements. Where 17 saddles from the same search were set against experiments, mostly for small molecules on silicon and metals, r²SCAN+rVV10's energy from the gas was off by 0.38 eV on average (70% of their mean size), and too low in 16. In a related check of 14 measured bonds of H, O, Cl and I atoms to metals, r²SCAN+rVV10 overbound by a mean 12% (28% in the four with a halogen), where RPBE erred by 5%. The methods' agreement is therefore also counted without them."}], "members": [{"member": "bare Ag(111)", "r²SCAN+rVV10": 0.2, "rev-vdW-DF2": 0.34, "RPBE": 0.84}, {"member": "bare Al(111)", "r²SCAN+rVV10": 0.06, "rev-vdW-DF2": 0.02, "RPBE": 0.39}, {"member": "bare Au(111)", "note": "Its own record lists a doubt.", "r²SCAN+rVV10": 0.3, "rev-vdW-DF2": 0.42, "RPBE": 0.99}, {"member": "bare C54-TiSi₂(001)", "note": "Its own record lists a doubt.", "r²SCAN+rVV10": -0.53, "rev-vdW-DF2": -0.5, "RPBE": -0.09}, {"member": "bare Co(0001)", "note": "A path with no barrier was found."}, {"member": "bare CoSi₂(111), ending in a Si–Co–Si trilayer", "r²SCAN+rVV10": -0.02, "rev-vdW-DF2": 0.04, "RPBE": 0.44}, {"member": "bare Cu(100)", "note": "Its own record lists a doubt.", "r²SCAN+rVV10": -0.26, "rev-vdW-DF2": -0.11, "RPBE": 0.36}, {"member": "bare Cu(110)", "note": "A path with no barrier was found."}, {"member": "bare Cu(111)", "r²SCAN+rVV10": -0.1, "rev-vdW-DF2": 0.06, "RPBE": 0.53}, {"member": "bare Ir(111)", "r²SCAN+rVV10": -0.3, "rev-vdW-DF2": -0.19, "RPBE": 0.34}, {"member": "bare Mo(110)", "note": "A path with no barrier was found."}, {"member": "bare Nb(110)", "note": "A path with no barrier was found."}, {"member": "bare Ni(100)", "note": "A path with no barrier was found."}, {"member": "bare Ni(111)", "note": "A path with no barrier was found."}, {"member": "bare NiAl(110)", "r²SCAN+rVV10": -0.1, "rev-vdW-DF2": -0.1, "RPBE": 0.29}, {"member": "bare NiSi(010), in the setting Pnma, whose b is the shortest axis", "note": "Its own record lists a doubt. Its path leads to Cl (on 2 Ni) + H (on 1 Si), in a form 0.71 eV above the lowest product found in r²SCAN+rVV10. The barrier to that one wasn't calculated.", "r²SCAN+rVV10": -0.41, "rev-vdW-DF2": -0.32, "RPBE": 0.1}, {"member": "bare Pd(111)", "note": "A path with no barrier was found."}, {"member": "bare Pt(111)", "note": "A path with no barrier was found."}, {"member": "bare Re(0001)", "note": "Its own record lists a doubt. Its saddle is very loose, or another motion's.", "r²SCAN+rVV10": -0.39, "rev-vdW-DF2": -0.3, "RPBE": 0.14}, {"member": "bare Rh(111)", "note": "A path with no barrier was found."}, {"member": "bare Ru(0001)", "note": "A path with no barrier was found."}, {"member": "bare Ru(10-10)", "note": "A path with no barrier was found."}, {"member": "bare RuAl(110)", "note": "A path with no barrier was found."}, {"member": "bare Ta(110)", "note": "A path with no barrier was found."}, {"member": "bare TaC(100)", "note": "A path with no barrier was found."}, {"member": "bare Ti(0001)", "note": "A path with no barrier was found."}, {"member": "bare TiC(100)", "note": "A path with no barrier was found."}, {"member": "bare TiN(111), ending in Ti", "note": "A path with no barrier was found."}, {"member": "bare W(110)", "note": "A path with no barrier was found."}, {"member": "bare WC(0001), ending in W", "note": "A path with no barrier was found."}, {"member": "bare θ-TaN(0001), ending in Ta", "note": "A path with no barrier was found."}], "agreement": {"margin": 0.03, "all methods but RPBE": {"on_each_member's_sign": {"agree": 8, "disagree": 1, "too_close_to_tell": 2}, "on_each_pair's_order": {"agree": 49, "disagree": 1, "too_close_to_tell": 5}}, "all methods": {"on_each_member's_sign": {"agree": 3, "disagree": 6, "too_close_to_tell": 2}, "on_each_pair's_order": {"agree": 46, "disagree": 5, "too_close_to_tell": 4}}, "rev-vdW-DF2 against r²SCAN+rVV10": {"on_each_member's_sign": {"agree": 8, "disagree": 1, "too_close_to_tell": 2}, "on_each_pair's_order": {"agree": 49, "disagree": 1, "too_close_to_tell": 5}, "mean_difference": 0.0827, "mean_absolute_difference_as_percent_of_the_mean_size": 37.1, "mean_absolute_difference_in_changes_between_members_as_percent_of_their_mean_size": 23.9}, "RPBE against r²SCAN+rVV10": {"on_each_member's_sign": {"agree": 4, "disagree": 6, "too_close_to_tell": 1}, "on_each_pair's_order": {"agree": 46, "disagree": 5, "too_close_to_tell": 4}, "mean_difference": 0.535, "mean_absolute_difference_as_percent_of_the_mean_size": 220.2, "mean_absolute_difference_in_changes_between_members_as_percent_of_their_mean_size": 44.5}}}, {"quantity": "the adsorption energy, in eV", "methods_and_checks": [{"for": ["bare Ag(111)", "bare Al(111)", "bare Au(111)", "bare C54-TiSi₂(001)", "bare CoSi₂(111), ending in a Si–Co–Si trilayer", "bare Cu(100)", "bare Cu(110)", "bare Cu(111)", "bare Ir(111)", "bare Mo(110)", "bare NiAl(110)", "bare NiSi(010), in the setting Pnma, whose b is the shortest axis", "bare Pt(111)", "bare Re(0001)", "bare Ru(0001)", "bare RuAl(110)"], "about": "Plane-wave PAW DFT on slabs in the DFT code, with no zero-point terms. A learned potential proposed the structures, r²SCAN+rVV10 converged them, and any other method is a single point on those. This sort of step hasn't been checked against measurements. Where 17 saddles from the same search were set against experiments, mostly for small molecules on silicon and metals, r²SCAN+rVV10's energy from the gas was off by 0.38 eV on average (70% of their mean size), and too low in 16. In a related check of 14 measured bonds of H, O, Cl and I atoms to metals, r²SCAN+rVV10 overbound by a mean 12% (28% in the four with a halogen), where RPBE erred by 5%. RPBE has no dispersion term, so can put a state that dispersion binds, as it does a large adsorbed molecule, far too high. The methods' agreement is therefore also counted without it."}, {"for": ["bare Co(0001)", "bare Pd(111)"], "about": "Plane-wave PAW DFT on slabs in the DFT code, with no zero-point terms. A learned potential proposed the structures, r²SCAN+rVV10 converged them, and any other method is a single point on those. This sort of step hasn't been checked against measurements. Where 17 saddles from the same search were set against experiments, mostly for small molecules on silicon and metals, r²SCAN+rVV10's energy from the gas was off by 0.38 eV on average (70% of their mean size), and too low in 16. In a related check of 14 measured bonds of H, O, Cl and I atoms to metals, r²SCAN+rVV10 overbound by a mean 12% (28% in the four with a halogen), where RPBE erred by 5%. The methods' agreement is therefore also counted without them."}], "members": [{"member": "bare Ag(111)", "r²SCAN+rVV10": -0.24, "rev-vdW-DF2": -0.17, "RPBE": 0.09}, {"member": "bare Al(111)", "r²SCAN+rVV10": -0.18, "rev-vdW-DF2": -0.19, "RPBE": 0.0}, {"member": "bare Au(111)", "note": "Its own record lists a doubt.", "r²SCAN+rVV10": -0.26, "rev-vdW-DF2": -0.18, "RPBE": 0.12}, {"member": "bare C54-TiSi₂(001)", "note": "Its own record lists a doubt.", "r²SCAN+rVV10": -0.54, "rev-vdW-DF2": -0.51, "RPBE": -0.09}, {"member": "bare Co(0001)", "r²SCAN+rVV10": -0.25, "rev-vdW-DF2": -0.21, "RPBE": 0.07}, {"member": "bare CoSi₂(111), ending in a Si–Co–Si trilayer", "r²SCAN+rVV10": -0.21, "rev-vdW-DF2": -0.21, "RPBE": 0.0}, {"member": "bare Cu(100)", "note": "Its own record lists a doubt.", "r²SCAN+rVV10": -0.3, "rev-vdW-DF2": -0.19, "RPBE": 0.16}, {"member": "bare Cu(110)", "r²SCAN+rVV10": -0.42, "rev-vdW-DF2": -0.29, "RPBE": 0.13}, {"member": "bare Cu(111)", "r²SCAN+rVV10": -0.24, "rev-vdW-DF2": -0.17, "RPBE": 0.12}, {"member": "bare Ir(111)", "r²SCAN+rVV10": -0.34, "rev-vdW-DF2": -0.22, "RPBE": 0.27}, {"member": "bare Mo(110)", "r²SCAN+rVV10": -0.43, "rev-vdW-DF2": -0.36, "RPBE": 0.06}, {"member": "bare NiAl(110)", "r²SCAN+rVV10": -0.24, "rev-vdW-DF2": -0.23, "RPBE": 0.0}, {"member": "bare NiSi(010), in the setting Pnma, whose b is the shortest axis", "note": "Its own record lists a doubt.", "r²SCAN+rVV10": -0.41, "rev-vdW-DF2": -0.32, "RPBE": 0.09}, {"member": "bare Pd(111)", "note": "Its own record lists a doubt.", "r²SCAN+rVV10": -0.51, "rev-vdW-DF2": -0.37, "RPBE": 0.16}, {"member": "bare Pt(111)", "note": "Its own record lists a doubt.", "r²SCAN+rVV10": -0.35, "rev-vdW-DF2": -0.25, "RPBE": 0.19}, {"member": "bare Re(0001)", "note": "Its own record lists a doubt.", "r²SCAN+rVV10": -0.4, "rev-vdW-DF2": -0.3, "RPBE": 0.14}, {"member": "bare Ru(0001)", "r²SCAN+rVV10": -0.46, "rev-vdW-DF2": -0.35, "RPBE": 0.14}, {"member": "bare RuAl(110)", "note": "Its own record lists a doubt.", "r²SCAN+rVV10": -0.49, "rev-vdW-DF2": -0.41, "RPBE": 0.01}], "agreement": {"margin": 0.03, "rev-vdW-DF2 against r²SCAN+rVV10": {"on_each_member's_sign": {"agree": 18, "disagree": 0}, "on_each_pair's_order": {"agree": 106, "disagree": 1, "too_close_to_tell": 46}, "mean_difference": 0.0744, "mean_absolute_difference_as_percent_of_the_mean_size": 21.7, "mean_absolute_difference_in_changes_between_members_as_percent_of_their_mean_size": 38.8}, "RPBE against r²SCAN+rVV10": {"on_each_member's_sign": {"agree": 1, "disagree": 13, "too_close_to_tell": 4}, "on_each_pair's_order": {"agree": 42, "disagree": 59, "too_close_to_tell": 52}, "mean_difference": 0.441, "mean_absolute_difference_as_percent_of_the_mean_size": 126.5, "mean_absolute_difference_in_changes_between_members_as_percent_of_their_mean_size": 125.8}}}, {"quantity": "the reaction energy, in eV", "methods_and_checks": [{"for": ["bare Ag(111)", "bare Al(111)", "bare Au(111)", "bare C54-TiSi₂(001)", "bare CoSi₂(111), ending in a Si–Co–Si trilayer", "bare Cu(100)", "bare Cu(110)", "bare Cu(111)", "bare Ir(111)", "bare Mo(110)", "bare Nb(110)", "bare NiAl(110)", "bare NiSi(010), in the setting Pnma, whose b is the shortest axis", "bare Pt(111)", "bare Re(0001)", "bare Rh(111)", "bare Ru(0001)", "bare Ru(10-10)", "bare RuAl(110)", "bare Ta(110)", "bare TaC(100)", "bare TiC(100)", "bare TiN(111), ending in Ti", "bare W(110)", "bare WC(0001), ending in W", "bare θ-TaN(0001), ending in Ta"], "about": "Plane-wave PAW DFT on slabs in the DFT code, with no zero-point terms. A learned potential proposed the structures, r²SCAN+rVV10 converged them, and any other method is a single point on those. This sort of step hasn't been checked against measurements. Where 17 saddles from the same search were set against experiments, mostly for small molecules on silicon and metals, r²SCAN+rVV10's energy from the gas was off by 0.38 eV on average (70% of their mean size), and too low in 16. In a related check of 14 measured bonds of H, O, Cl and I atoms to metals, r²SCAN+rVV10 overbound by a mean 12% (28% in the four with a halogen), where RPBE erred by 5%. RPBE has no dispersion term, so can put a state that dispersion binds, as it does a large adsorbed molecule, far too high. The methods' agreement is therefore also counted without it. A member's note names its product. In a plain one just one of the gas's bonds has parted, no halogen has taken the site of one of the surface's anions, and no two of those have bonded. A product that has reacted further can lie far lower, and so doesn't compare with plain ones."}, {"for": ["bare Co(0001)", "bare Ni(100)", "bare Ni(111)", "bare Pd(111)", "bare Ti(0001)"], "about": "Plane-wave PAW DFT on slabs in the DFT code, with no zero-point terms. A learned potential proposed the structures, r²SCAN+rVV10 converged them, and any other method is a single point on those. This sort of step hasn't been checked against measurements. Where 17 saddles from the same search were set against experiments, mostly for small molecules on silicon and metals, r²SCAN+rVV10's energy from the gas was off by 0.38 eV on average (70% of their mean size), and too low in 16. In a related check of 14 measured bonds of H, O, Cl and I atoms to metals, r²SCAN+rVV10 overbound by a mean 12% (28% in the four with a halogen), where RPBE erred by 5%. The methods' agreement is therefore also counted without them. A member's note names its product. In a plain one just one of the gas's bonds has parted, no halogen has taken the site of one of the surface's anions, and no two of those have bonded. A product that has reacted further can lie far lower, and so doesn't compare with plain ones."}], "members": [{"member": "bare Ag(111)", "note": "Its path ends as Cl (on 3 Ag) + H (on 3 Ag). It's to the lowest product found, which is at another bond or site than the path. The path's own is -0.93 eV in r²SCAN+rVV10. The lowest product found is another form of Cl (on 3 Ag) + H (on 3 Ag).", "r²SCAN+rVV10": -0.98, "rev-vdW-DF2": -0.63, "RPBE": -0.06}, {"member": "bare Al(111)", "note": "Its path ends as Cl (on 1 Al) + H (on 3 Al).", "r²SCAN+rVV10": -1.15, "rev-vdW-DF2": -1.12, "RPBE": -0.67}, {"member": "bare Au(111)", "note": "Its own record lists a doubt. Its path ends as Cl (on 3 Au) + H (on 1 Au). It's to the lowest product found, which is at another bond or site than the path. The path's own is -0.09 eV in r²SCAN+rVV10. The lowest product found is Cl (on 3 Au) + H (on 3 Au).", "r²SCAN+rVV10": -0.28, "rev-vdW-DF2": 0.01, "RPBE": 0.71}, {"member": "bare C54-TiSi₂(001)", "note": "Its own record lists a doubt. Its path ends as Cl (on 1 Ti) + H (on 1 Si and 1 Ti). It's to the lowest product found, which is at another bond or site than the path. The path's own is -2.04 eV in r²SCAN+rVV10. The lowest product also has Si85–Si91 and Si87–Si92 formed, which its energy includes. The lowest product found is another form of Cl (on 1 Ti) + H (on 1 Si and 1 Ti).", "r²SCAN+rVV10": -2.36, "rev-vdW-DF2": -2.24, "RPBE": -1.74}, {"member": "bare Co(0001)", "note": "Its path ends as Cl (on 3 Co) + H (on 3 Co).", "r²SCAN+rVV10": -2.27, "rev-vdW-DF2": -1.93, "RPBE": -1.28}, {"member": "bare CoSi₂(111), ending in a Si–Co–Si trilayer", "note": "Its path ends as Cl (on 1 Si) + H (on 1 Co and 1 Si). It's to the lowest product found, which is at another bond or site than the path. The path's own is -1.69 eV in r²SCAN+rVV10. The lowest product found is Cl (on 1 Co and 1 Si) + H (on 1 Co and 1 Si).", "r²SCAN+rVV10": -1.81, "rev-vdW-DF2": -1.5, "RPBE": -1.0}, {"member": "bare Cu(100)", "note": "Its own record lists a doubt. Its path ends as Cl (on 4 Cu) + H (on 2 Cu). It's to the lowest product found, which is at another bond or site than the path. The path's own is -1.82 eV in r²SCAN+rVV10. The lowest product found is Cl (on 4 Cu) + H (on 4 Cu).", "r²SCAN+rVV10": -1.88, "rev-vdW-DF2": -1.42, "RPBE": -0.85}, {"member": "bare Cu(110)", "note": "Its path ends as Cl (on 2 Cu) + H (on 3 Cu).", "r²SCAN+rVV10": -1.91, "rev-vdW-DF2": -1.48, "RPBE": -0.97}, {"member": "bare Cu(111)", "note": "Its path ends as Cl (on 3 Cu) + H (on 3 Cu).", "r²SCAN+rVV10": -1.65, "rev-vdW-DF2": -1.22, "RPBE": -0.61}, {"member": "bare Ir(111)", "note": "Its path ends as Cl (on 1 Ir) + H (on 1 Ir). It's to the lowest product found, which is at another bond or site than the path. The path's own is -1.21 eV in r²SCAN+rVV10. The lowest product found is Cl (on 3 Ir) + H (on 1 Ir).", "r²SCAN+rVV10": -1.55, "rev-vdW-DF2": -1.27, "RPBE": -0.56}, {"member": "bare Mo(110)", "note": "Its path ends as Cl (on 3 Mo) + H (on 3 Mo). It's to the lowest product found, which is at another bond or site than the path. The path's own is -2.63 eV in r²SCAN+rVV10. The lowest product found is another form of Cl (on 3 Mo) + H (on 3 Mo).", "r²SCAN+rVV10": -3.11, "rev-vdW-DF2": -2.84, "RPBE": -2.19}, {"member": "bare Nb(110)", "note": "Its path ends as Cl (on 3 Nb) + H (on 3 Nb). It's to the lowest product found, which is at another bond or site than the path. The path's own is -3.80 eV in r²SCAN+rVV10. The lowest product found is another form of Cl (on 3 Nb) + H (on 3 Nb).", "r²SCAN+rVV10": -3.89, "rev-vdW-DF2": -3.47, "RPBE": -2.86}, {"member": "bare Ni(100)", "note": "Its path ends as Cl (on 4 Ni) + H (on 2 Ni). It's to the lowest product found, which is at another bond or site than the path. The path's own is -2.57 eV in r²SCAN+rVV10. The lowest product found is Cl (on 4 Ni) + H (on 4 Ni).", "r²SCAN+rVV10": -2.63, "rev-vdW-DF2": -2.14, "RPBE": -1.46}, {"member": "bare Ni(111)", "note": "Its path ends as Cl (on 3 Ni) + H (on 3 Ni). It's to the lowest product found, which is at another bond or site than the path. The path's own is -2.16 eV in r²SCAN+rVV10. The lowest product found is another form of Cl (on 3 Ni) + H (on 3 Ni).", "r²SCAN+rVV10": -2.25, "rev-vdW-DF2": -1.85, "RPBE": -1.16}, {"member": "bare NiAl(110)", "note": "Its path ends as Cl (on 1 Al and 2 Ni) + H (on 1 Al and 1 Ni). It's to the lowest product found, which is at another bond or site than the path. The path's own is -1.40 eV in r²SCAN+rVV10. The lowest product found is Cl (on 1 Al and 2 Ni) + H (on 1 Al and 2 Ni).", "r²SCAN+rVV10": -1.58, "rev-vdW-DF2": -1.29, "RPBE": -0.68}, {"member": "bare NiSi(010), in the setting Pnma, whose b is the shortest axis", "note": "Its own record lists a doubt. Its path ends as Cl (on 2 Ni) + H (on 1 Si). It's to the lowest product found, which is at another bond or site than the path. The path's own is -1.58 eV in r²SCAN+rVV10. The lowest product found is Cl (on 1 Si) + H (on 1 Si).", "r²SCAN+rVV10": -2.29, "rev-vdW-DF2": -1.98, "RPBE": -1.58}, {"member": "bare Pd(111)", "note": "Its own record lists a doubt. Its path ends as Cl (on 3 Pd) + H (on 3 Pd). It's to the lowest product found, which is at another bond or site than the path. The path's own is -1.62 eV in r²SCAN+rVV10. The lowest product found is another form of Cl (on 3 Pd) + H (on 3 Pd).", "r²SCAN+rVV10": -1.78, "rev-vdW-DF2": -1.49, "RPBE": -0.74}, {"member": "bare Pt(111)", "note": "Its own record lists a doubt. Its path ends as Cl (on 3 Pt) + H (on 1 Pt).", "r²SCAN+rVV10": -1.29, "rev-vdW-DF2": -0.93, "RPBE": -0.19}, {"member": "bare Re(0001)", "note": "Its own record lists a doubt. Its path ends as Cl (on 3 Re) + H (on 3 Re). It's to the lowest product found, which is at another bond or site than the path. The path's own is -2.58 eV in r²SCAN+rVV10. The lowest product found is another form of Cl (on 3 Re) + H (on 3 Re).", "r²SCAN+rVV10": -2.77, "rev-vdW-DF2": -2.42, "RPBE": -1.76}, {"member": "bare Rh(111)", "note": "Its own record lists a doubt. Its path ends as Cl (on 3 Rh) + H (on 3 Rh). It's to the lowest product found, which is at another bond or site than the path. The path's own is -2.01 eV in r²SCAN+rVV10. The lowest product found is another form of Cl (on 3 Rh) + H (on 3 Rh).", "r²SCAN+rVV10": -2.12, "rev-vdW-DF2": -1.81, "RPBE": -1.08}, {"member": "bare Ru(0001)", "note": "Its path ends as Cl (on 3 Ru) + H (on 3 Ru).", "r²SCAN+rVV10": -2.53, "rev-vdW-DF2": -2.24, "RPBE": -1.54}, {"member": "bare Ru(10-10)", "note": "Its own record lists a doubt. Its path ends as Cl (on 2 Ru) + H (on 3 Ru). It's to the lowest product found, which is at another bond or site than the path. The path's own is -2.38 eV in r²SCAN+rVV10. The lowest product found is another form of Cl (on 2 Ru) + H (on 3 Ru).", "r²SCAN+rVV10": -2.5, "rev-vdW-DF2": -2.32, "RPBE": -1.72}, {"member": "bare RuAl(110)", "note": "Its own record lists a doubt. Its path ends as Cl (on 2 Ru) + H (on 2 Ru). It's to the lowest product found, which is at another bond or site than the path. The path's own is -2.31 eV in r²SCAN+rVV10. The lowest product found is Cl (on 1 Al and 2 Ru) + H (on 1 Al and 2 Ru).", "r²SCAN+rVV10": -2.39, "rev-vdW-DF2": -2.13, "RPBE": -1.51}, {"member": "bare Ta(110)", "note": "Its path ends as Cl (on 3 Ta) + H (on 3 Ta).", "r²SCAN+rVV10": -3.92, "rev-vdW-DF2": -3.42, "RPBE": -2.84}, {"member": "bare TaC(100)", "note": "Its own record lists a doubt. Its path ends as Cl (on 1 Ta) + H (on 1 C). It's to the lowest product found, which is at another bond or site than the path. The path's own is -1.42 eV in r²SCAN+rVV10. The lowest product found is Cl (on 1 Ta) + H (on 1 Ta).", "r²SCAN+rVV10": -1.91, "rev-vdW-DF2": -1.64, "RPBE": -1.26}, {"member": "bare Ti(0001)", "note": "Its own record lists a doubt. Its path ends as Cl (on 3 Ti) + H (on 3 Ti).", "r²SCAN+rVV10": -4.15, "rev-vdW-DF2": -3.97, "RPBE": -3.34}, {"member": "bare TiC(100)", "note": "Its path ends as Cl (on 1 Ti) + H (on 1 C).", "r²SCAN+rVV10": -1.28, "rev-vdW-DF2": -1.11, "RPBE": -0.65}, {"member": "bare TiN(111), ending in Ti", "note": "Its own record lists a doubt. Its path ends as Cl (on 3 Ti) + H (on 3 Ti). It's to the lowest product found, which is at another bond or site than the path. The path's own is -3.91 eV in r²SCAN+rVV10. The lowest product found is another form of Cl (on 3 Ti) + H (on 3 Ti).", "r²SCAN+rVV10": -4.48, "rev-vdW-DF2": -4.41, "RPBE": -3.63}, {"member": "bare W(110)", "note": "Its path ends as Cl (on 3 W) + H (on 3 W).", "r²SCAN+rVV10": -3.03, "rev-vdW-DF2": -2.68, "RPBE": -2.05}, {"member": "bare WC(0001), ending in W", "note": "Its path ends as Cl (on 3 W) + H (on 3 W). It's to the lowest product found, which is at another bond or site than the path. The path's own is -3.38 eV in r²SCAN+rVV10. The lowest product found is another form of Cl (on 3 W) + H (on 3 W).", "r²SCAN+rVV10": -3.63, "rev-vdW-DF2": -3.28, "RPBE": -2.52}, {"member": "bare θ-TaN(0001), ending in Ta", "note": "Its own record lists a doubt. Its path ends as Cl (on 3 Ta) + H (on 3 Ta). It's to the lowest product found, which is at another bond or site than the path. The path's own is -4.38 eV in r²SCAN+rVV10. The lowest product found is another form of Cl (on 3 Ta) + H (on 3 Ta).", "r²SCAN+rVV10": -4.52, "rev-vdW-DF2": -4.04, "RPBE": -3.33}], "agreement": {"margin": 0.03, "rev-vdW-DF2 against r²SCAN+rVV10": {"on_each_member's_sign": {"agree": 30, "disagree": 0, "too_close_to_tell": 1}, "on_each_pair's_order": {"agree": 440, "disagree": 9, "too_close_to_tell": 16}, "mean_difference": 0.311, "mean_absolute_difference_as_percent_of_the_mean_size": 13.0, "mean_absolute_difference_in_changes_between_members_as_percent_of_their_mean_size": 11.1}, "RPBE against r²SCAN+rVV10": {"on_each_member's_sign": {"agree": 30, "disagree": 1}, "on_each_pair's_order": {"agree": 427, "disagree": 18, "too_close_to_tell": 20}, "mean_difference": 0.928, "mean_absolute_difference_as_percent_of_the_mean_size": 38.9, "mean_absolute_difference_in_changes_between_members_as_percent_of_their_mean_size": 16.1}}}]}